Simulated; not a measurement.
{"material": "Pt on ZnSe(001)", "family": "semiconductors under one contact", "design": {"semiconductor": "ZnSe", "face": "(001)", "contact": "Pt"}, "name": "Pt on ZnSe(001)", "semiconductor": "ZnSe", "semiconductor_face": "(001)", "contact": "Pt", "contact_structure": "fcc", "contact_space_group": "Fm-3m", "spin": "none, so any magnetic order is left out", "terminating_element": null, "segregated_element": null, "method": "Periodic cells of alternating semiconductor and contact, each with two interfaces and its own orientation of the contact, which takes the strain. The learned potential PET-MAD chose each cell's endings and arrangement. Our DFT code then relaxed all but the semiconductor's middle in r²SCAN (PAW, 480 eV). A barrier joins r²SCAN's Fermi level to the bulk's HSE06 band edges through the electrostatic potential in that middle, with spin–orbit coupling in the valence edge. It and the interface energy are means of the cell's two interfaces. The interface energy is against the bulk semiconductor and the strained contact, whose strain energy is the learned potential's, at the chemical potentials given, and against the pure element for any added atoms. A relaxation has settled once its forces are under 0.12 eV/Å and the next step promises under 0.03 eV, or once they are under 0.35 eV/Å and two steps have gained under 0.03 eV.", "check_against_measurements": {"summary": "The calculated electron barriers were compared with 84 published values, for cleanly laid metals and a few silicides on 16 semiconductors, and their difference between two semiconductors under one contact was 0.42 eV off (root mean square), or 0.38 eV without two partly finished cases. Diamond, SiC, GaN and ZnO were then set aside, as their barriers had been 0.6 to 1.2 eV off in separate checks of changing the contact, and on the other eleven it was 0.30 eV off, against 0.58 eV for predicting none, with barriers that were 0.16 eV too low on average, and nearly 0.4 eV on ZnS, ZnTe and CdTe. The difference between two contacts on one III–V crystal was worse than predicting none, and so was that between two nitrides or other such compounds on Si or Ge. On Ge, counting a later comparison, six of the seven contacts that were calculated under 0.35 eV measure 0.49 to 0.60. The ordered alloys, InAs, GaSb, AlSb, AlP, BP, BAs, BeTe, CdSe, the polar faces of CdS, compound contacts on any of these but Si and Ge, hole barriers, interface energies and the effect of changing the face are unchecked.", "properties": {"electron barrier": {"bar": "missed, with an error in a change of 0.42 eV, against a bar of 0.40 and 1.50 for predicting no change, once two partly finished cases are counted", "least_change_taken_as_resolved": "0.45 eV"}}, "failed": {"a barrier's change between two contacts on one III–V crystal": "an error in a change of 0.22 eV, against a bar of 0.40 and 0.17 for predicting no change", "a barrier's change between two nitrides or other such compounds on Si or Ge": "an error in a change of 0.36 eV, against a bar of 0.40 and 0.26 for predicting no change"}}, "notes": ["every interface is clean and at 0 K; the search lets the outer 3 to 4 Å of each crystal mix, which for a reactive metal can take up most or all of the contact, as that may be only 11 Å thick", "the search is short and can miss the lowest arrangement, and the barriers have no image lowering or band bending", "the k-mesh is shifted to leave out the zone's centre, so states at a band's very edge aren't sampled; a negative barrier means that the Fermi level lies in the band, and its size is rough", "VASP supplied the band edges' small steps from the k-mesh to the true extrema, and the spin–orbit shift"], "caution": "Some of these results are doubtful; see the notes after them.", "electron_barrier_eV": 1.17, "hole_barrier_eV": 1.12, "hse06_band_gap_eV": 2.29, "interface_energy_J_per_m2": 0.76, "values_are": "means over the cells", "cells_without_a_result": 0, "barrier_standard_error_eV": 0.1, "barrier_standard_error_is": "from the difference between a cell's two interfaces", "chemical_potentials_against_the_elements_eV": {"Zn": -0.85, "Se": -0.85, "Pt": 0.0}, "cells": [{"contact_face": "(100)", "contact_strains_percent": [1.7, 1.7], "area_angstrom2": 64.2, "formula": "Pt57Se28Zn35", "electron_barrier_eV": 1.08, "hole_barrier_eV": 1.21, "interface_energy_J_per_m2": 0.7, "k_mesh": [4, 4, 1], "largest_force_eV_per_angstrom": 0.052, "relaxation_settled": true, "thickest_mixed_layer_angstrom": 0.2, "contact_atoms": 57, "contact_atoms_over_3.6_angstrom_from_the_semiconductors": 37, "structure_from_the_learned_potential": {"lattice_angstrom": [[8.015, 0.0, 0.0], [0.0, 8.015, 0.0], [0.045, 0.26, 35.622]], "species": ["Pt", "Pt", "Pt", "Pt", "Pt", "Pt", "Pt", "Pt", "Pt", "Pt", "Pt", "Pt", "Pt", "Pt", "Pt", "Pt", "Zn", "Zn", "Zn", "Zn", "Zn", "Pt", "Se", "Se", "Se", "Se", "Zn", "Zn", "Zn", "Zn", "Se", "Se", "Se", "Se", "Zn", "Zn", "Zn", "Zn", "Se", "Se", "Se", "Se", "Zn", "Zn", "Zn", "Zn", "Se", "Se", "Se", "Se", "Zn", "Zn", "Zn", "Zn", "Se", "Se", "Se", "Se", "Zn", "Zn", "Zn", "Zn", "Se", "Se", "Se", "Se", "Zn", "Zn", "Zn", "Zn", "Se", "Se", "Se", "Se", "Zn", "Zn", "Zn", "Zn", "Zn", "Zn", "Pt", "Pt", "Pt", "Pt", "Pt", "Pt", "Pt", "Pt", "Pt", "Pt", "Pt", "Pt", "Pt", "Pt", "Pt", "Pt", "Pt", "Pt", "Pt", "Pt", "Pt", "Pt", "Pt", "Pt", "Pt", "Pt", "Pt", "Pt", "Pt", "Pt", "Pt", "Pt", "Pt", "Pt", "Pt", "Pt", "Pt", "Pt", "Pt", "Pt"], "cartesian_positions_angstrom": [[8.024, 3.787, -13.97], [2.045, 1.799, -13.951], [5.989, 1.798, -13.953], [8.023, 7.768, -13.936], [6.0, 5.758, -13.939], [2.034, 5.758, -13.938], [4.017, 7.786, -13.936], [4.018, 3.79, -13.859], [2.032, 7.789, -12.051], [8.022, 1.687, -12.046], [6.001, 7.788, -12.049], [6.06, 3.797, -11.964], [1.977, 3.798, -11.963], [8.023, 5.856, -11.938], [4.017, 1.73, -11.865], [4.016, 5.848, -11.854], [4.017, 3.782, -10.351], [6.108, 1.719, -10.286], [1.925, 1.72, -10.288], [1.977, 6.016, -10.189], [6.05, 6.01, -10.19], [0.01, 3.671, -10.121], [1.988, 7.985, -8.566], [6.031, 7.98, -8.567], [5.984, 4.076, -8.489], [2.035, 4.089, -8.486], [4.01, -0.013, -7.211], [0.003, 0.004, -7.152], [0.004, 4.015, -7.017], [4.011, 3.978, -6.92], [4.008, 6.047, -5.673], [4.007, 1.932, -5.669], [-0.0, 6.045, -5.665], [-0.0, 1.985, -5.679], [6.011, 2.004, -4.25], [6.011, 6.011, -4.25], [2.004, 2.004, -4.25], [2.004, 6.011, -4.25], [6.011, 4.007, -2.834], [6.011, 8.014, -2.834], [2.004, 4.007, -2.834], [2.004, 8.014, -2.834], [0.0, 8.014, -1.417], [0.0, 4.007, -1.417], [4.007, 8.014, -1.417], [4.007, 4.007, -1.417], [0.0, 2.004, 0.0], [0.0, 6.011, 0.0], [4.007, 2.004, 0.0], [4.007, 6.011, 0.0], [2.004, 6.011, 1.417], [2.004, 2.004, 1.417], [6.011, 6.011, 1.417], [6.011, 2.004, 1.417], [2.004, 8.014, 2.834], [2.004, 4.007, 2.834], [6.011, 8.014, 2.834], [6.011, 4.007, 2.834], [4.007, 4.007, 4.25], [4.007, 8.014, 4.25], [0.0, 4.007, 4.25], [0.0, 0.0, 4.25], [3.97, 6.01, 5.67], [3.97, 2.003, 5.67], [0.037, 6.01, 5.672], [0.037, 2.003, 5.672], [6.009, 2.005, 6.971], [6.009, 6.012, 6.971], [2.005, 2.011, 7.176], [2.005, 6.019, 7.176], [6.014, 3.999, 8.507], [6.013, -0.008, 8.507], [2.017, 0.009, 8.571], [2.017, 4.016, 8.571], [3.906, 0.027, 10.236], [3.905, 4.034, 10.236], [0.178, 4.035, 10.26], [0.178, 0.027, 10.26], [6.061, 2.034, 10.376], [6.061, 6.042, 10.375], [4.02, 2.034, 11.906], [4.02, 6.039, 11.905], [0.086, 2.033, 11.913], [0.086, 6.04, 11.914], [6.06, 4.041, 12.02], [6.06, 0.033, 12.02], [2.058, 4.038, 12.064], [2.058, 0.031, 12.064], [2.055, 2.034, 13.942], [2.054, 6.041, 13.943], [4.07, 4.038, 13.963], [4.071, 0.03, 13.958], [0.039, 4.037, 13.959], [0.039, 0.03, 13.958], [6.059, 6.043, 13.977], [6.059, 2.036, 13.975], [4.056, 2.031, 15.912], [2.054, 0.03, 15.868], [4.056, 6.044, 15.912], [2.051, 4.036, 15.866], [0.05, 2.024, 15.906], [6.06, 0.031, 15.895], [0.05, 6.048, 15.909], [6.063, 4.037, 15.893], [2.054, 2.033, 17.817], [0.055, 0.03, 17.838], [2.053, 6.043, 17.815], [0.055, 4.033, 17.806], [6.062, 2.033, 17.832], [4.053, 0.032, 17.828], [6.062, 6.043, 17.83], [4.053, 4.037, 17.815], [0.056, 2.028, 19.741], [6.054, 0.028, 19.77], [0.056, 6.043, 19.737], [6.06, 4.042, 19.75], [4.058, 2.054, 19.738], [2.066, 0.028, 19.77], [4.058, 6.028, 19.736], [2.06, 4.042, 19.749]]}, "structure_relaxed_in_r2scan": {"lattice_angstrom": [[8.015, 0.0, 0.0], [0.0, 8.015, 0.0], [0.046, 0.249, 35.501]], "species": ["Pt", "Pt", "Pt", "Pt", "Pt", "Pt", "Pt", "Pt", "Pt", "Pt", "Pt", "Pt", "Pt", "Pt", "Pt", "Pt", "Zn", "Zn", "Zn", "Zn", "Zn", "Pt", "Se", "Se", "Se", "Se", "Zn", "Zn", "Zn", "Zn", "Se", "Se", "Se", "Se", "Zn", "Zn", "Zn", "Zn", "Se", "Se", "Se", "Se", "Zn", "Zn", "Zn", "Zn", "Se", "Se", "Se", "Se", "Zn", "Zn", "Zn", "Zn", "Se", "Se", "Se", "Se", "Zn", "Zn", "Zn", "Zn", "Se", "Se", "Se", "Se", "Zn", "Zn", "Zn", "Zn", "Se", "Se", "Se", "Se", "Zn", "Zn", "Zn", "Zn", "Zn", "Zn", "Pt", "Pt", "Pt", "Pt", "Pt", "Pt", "Pt", "Pt", "Pt", "Pt", "Pt", "Pt", "Pt", "Pt", "Pt", "Pt", "Pt", "Pt", "Pt", "Pt", "Pt", "Pt", "Pt", "Pt", "Pt", "Pt", "Pt", "Pt", "Pt", "Pt", "Pt", "Pt", "Pt", "Pt", "Pt", "Pt", "Pt", "Pt", "Pt", "Pt"], "cartesian_positions_angstrom": [[8.015, 3.793, -13.943], [2.046, 1.795, -13.935], [5.978, 1.796, -13.938], [8.018, 7.773, -13.953], [5.993, 5.77, -13.93], [2.032, 5.771, -13.926], [4.016, 7.788, -13.934], [4.013, 3.792, -13.861], [2.031, 7.787, -12.062], [8.02, 1.67, -12.067], [5.996, 7.786, -12.061], [6.039, 3.799, -11.985], [1.978, 3.801, -11.99], [8.022, 5.866, -11.952], [4.012, 1.722, -11.868], [4.013, 5.848, -11.866], [4.011, 3.78, -10.378], [6.115, 1.719, -10.291], [1.908, 1.724, -10.289], [1.97, 6.003, -10.204], [6.056, 6.001, -10.205], [-0.0, 3.655, -10.132], [1.99, 7.978, -8.562], [6.032, 7.976, -8.561], [6.006, 4.082, -8.468], [2.029, 4.081, -8.473], [4.011, -0.015, -7.216], [0.003, 0.002, -7.156], [0.007, 4.014, -7.015], [4.009, 3.982, -6.93], [4.009, 6.049, -5.669], [4.008, 1.936, -5.668], [0.002, 6.043, -5.658], [0.002, 1.985, -5.674], [6.011, 2.004, -4.25], [6.011, 6.011, -4.25], [2.004, 2.004, -4.25], [2.004, 6.011, -4.25], [6.011, 4.007, -2.834], [6.011, 8.014, -2.834], [2.004, 4.007, -2.834], [2.004, 8.014, -2.834], [0.0, 8.014, -1.417], [0.0, 4.007, -1.417], [4.007, 8.014, -1.417], [4.007, 4.007, -1.417], [0.0, 2.004, 0.0], [0.0, 6.011, 0.0], [4.007, 2.004, 0.0], [4.007, 6.011, 0.0], [2.004, 6.011, 1.417], [2.004, 2.004, 1.417], [6.011, 6.011, 1.417], [6.011, 2.004, 1.417], [2.004, 8.014, 2.834], [2.004, 4.007, 2.834], [6.011, 8.014, 2.834], [6.011, 4.007, 2.834], [4.007, 4.007, 4.25], [4.007, 8.014, 4.25], [0.0, 4.007, 4.25], [0.0, 0.0, 4.25], [3.972, 6.013, 5.669], [3.972, 2.006, 5.67], [0.037, 6.013, 5.67], [0.037, 2.006, 5.671], [6.011, 2.011, 6.988], [6.011, 6.021, 6.987], [2.005, 2.014, 7.186], [2.005, 6.021, 7.185], [6.016, 4.018, 8.501], [6.017, 0.009, 8.503], [2.018, 0.012, 8.573], [2.017, 4.02, 8.576], [3.892, 0.023, 10.268], [3.896, 4.03, 10.266], [0.188, 4.028, 10.29], [0.193, 0.024, 10.291], [6.06, 2.03, 10.44], [6.06, 6.036, 10.44], [4.006, 2.029, 11.938], [4.005, 6.036, 11.937], [0.098, 2.028, 11.946], [0.099, 6.035, 11.947], [6.058, 4.033, 12.069], [6.057, 0.026, 12.066], [2.056, 4.033, 12.118], [2.057, 0.027, 12.119], [2.06, 2.026, 13.977], [2.057, 6.038, 13.977], [4.07, 4.037, 13.986], [4.069, 0.026, 13.983], [0.04, 4.033, 13.978], [0.038, 0.026, 13.973], [6.058, 6.039, 13.994], [6.058, 2.025, 13.993], [4.062, 2.024, 15.906], [2.048, 0.026, 15.868], [4.061, 6.045, 15.908], [2.047, 4.034, 15.863], [0.05, 2.018, 15.904], [6.07, 0.027, 15.892], [0.05, 6.047, 15.91], [6.07, 4.034, 15.882], [2.055, 2.038, 17.777], [0.056, 0.03, 17.806], [2.054, 6.035, 17.774], [0.053, 4.024, 17.778], [6.064, 2.039, 17.791], [4.057, 0.029, 17.781], [6.066, 6.033, 17.788], [4.055, 4.032, 17.768], [0.056, 2.028, 19.675], [6.052, 0.025, 19.68], [0.057, 6.032, 19.663], [6.053, 4.037, 19.682], [4.055, 2.049, 19.65], [2.069, 0.025, 19.688], [4.055, 6.022, 19.648], [2.061, 4.037, 19.686]]}}, {"contact_face": "(110)", "contact_strains_percent": [1.7, -4.1], "area_angstrom2": 64.2, "formula": "Pt48Se37Zn40", "electron_barrier_eV": 1.14, "hole_barrier_eV": 1.15, "interface_energy_J_per_m2": 0.77, "rough_electron_barriers_at_the_semiconductors_upper_and_lower_faces_from_the_field_in_its_middle_eV": [1.24, 1.05], "k_mesh": [6, 2, 1], "largest_force_eV_per_angstrom": 0.061, "relaxation_settled": true, "thickest_mixed_layer_angstrom": 2.8, "contact_atoms": 48, "contact_atoms_over_3.6_angstrom_from_the_semiconductors": 21, "structure_from_the_learned_potential": {"lattice_angstrom": [[4.007, 4.007, 0.0], [-8.015, 8.015, 0.0], [1.141, 2.39, 38.713]], "species": ["Pt", "Pt", "Pt", "Pt", "Pt", "Pt", "Pt", "Pt", "Pt", "Pt", "Pt", "Pt", "Zn", "Zn", "Pt", "Zn", "Pt", "Pt", "Pt", "Zn", "Se", "Se", "Se", "Se", "Zn", "Zn", "Zn", "Zn", "Se", "Se", "Se", "Se", "Zn", "Zn", "Zn", "Zn", "Se", "Se", "Se", "Se", "Zn", "Zn", "Zn", "Zn", "Se", "Se", "Se", "Se", "Zn", "Zn", "Zn", "Zn", "Se", "Se", "Se", "Se", "Zn", "Zn", "Zn", "Zn", "Se", "Se", "Se", "Se", "Zn", "Zn", "Zn", "Zn", "Se", "Se", "Se", "Se", "Zn", "Zn", "Zn", "Zn", "Se", "Se", "Se", "Se", "Zn", "Zn", "Zn", "Zn", "Se", "Se", "Se", "Se", "Pt", "Zn", "Pt", "Zn", "Pt", "Zn", "Se", "Pt", "Pt", "Pt", "Pt", "Pt", "Zn", "Pt", "Pt", "Pt", "Pt", "Pt", "Pt", "Pt", "Pt", "Pt", "Pt", "Pt", "Pt", "Pt", "Pt", "Pt", "Pt", "Pt", "Pt", "Pt", "Pt", "Pt", "Pt", "Pt", "Pt"], "cartesian_positions_angstrom": [[-2.546, 4.438, -16.553], [2.252, 3.645, -16.546], [-3.179, 9.052, -16.46], [0.188, 1.679, -16.505], [-5.128, 7.027, -16.43], [-0.527, 6.462, -16.451], [-0.17, 4.057, -15.208], [1.855, 6.066, -15.155], [-5.471, 9.354, -14.953], [-2.79, 6.704, -14.931], [-3.471, 11.306, -14.95], [-0.865, 8.743, -14.936], [2.146, 3.751, -13.944], [-2.497, 4.36, -13.802], [0.107, 1.695, -13.761], [-3.199, 8.957, -13.663], [-0.362, 6.436, -13.724], [-5.085, 7.034, -13.55], [-0.064, 4.057, -12.536], [-7.284, 7.7, -12.429], [-4.091, 5.829, -11.559], [-0.076, 6.136, -11.288], [-3.911, 9.767, -11.263], [0.049, 1.99, -11.216], [-2.204, 6.151, -10.042], [-5.884, 5.936, -9.915], [-2.044, 2.047, -9.912], [-5.893, 9.997, -9.857], [-2.023, 4.087, -8.566], [2.01, 4.029, -8.516], [-5.99, 7.973, -8.489], [-1.998, 7.992, -8.444], [-0.026, 4.02, -7.116], [-3.977, 3.985, -7.079], [-8.001, 8.019, -7.084], [-4.005, 8.014, -7.052], [-0.003, 2.021, -5.685], [0.006, 5.996, -5.665], [-4.007, 5.993, -5.659], [-4.011, 10.029, -5.657], [-6.011, 6.011, -4.25], [2.004, 2.004, -4.25], [-2.004, 2.004, -4.25], [-2.004, 6.011, -4.25], [-6.011, 8.014, -2.834], [2.004, 4.007, -2.834], [-2.004, 4.007, -2.834], [-2.004, 8.014, -2.834], [0.0, 8.014, -1.417], [-4.007, 8.014, -1.417], [4.007, 4.007, -1.417], [0.0, 4.007, -1.417], [-4.007, 6.011, 0.0], [-4.007, 10.018, 0.0], [0.0, 2.004, 0.0], [0.0, 6.011, 0.0], [-2.004, 2.004, 1.417], [-2.004, 6.011, 1.417], [-2.004, 10.018, 1.417], [2.004, 2.004, 1.417], [-2.004, 4.007, 2.834], [-2.004, 8.014, 2.834], [-6.011, 8.014, 2.834], [2.004, 4.007, 2.834], [4.007, 4.007, 4.25], [0.0, 4.007, 4.25], [0.0, 8.014, 4.25], [-4.007, 8.014, 4.25], [0.032, 1.994, 5.668], [0.01, 6.01, 5.649], [-4.037, 6.016, 5.656], [-4.026, 10.024, 5.676], [-2.012, 6.003, 7.037], [2.026, 5.977, 7.066], [-6.035, 6.058, 7.09], [-6.005, 10.009, 7.142], [-1.967, 3.994, 8.425], [-2.042, 8.02, 8.434], [1.984, 4.014, 8.542], [-6.028, 8.013, 8.598], [0.002, 7.917, 9.758], [-3.967, 8.032, 9.964], [-0.039, 4.016, 9.98], [-0.071, 0.183, 10.022], [-3.716, 5.87, 11.209], [-0.106, 6.106, 11.343], [-3.944, 10.035, 11.351], [0.031, 2.111, 11.46], [-1.776, 9.615, 12.402], [-2.026, 2.738, 12.534], [-3.348, 4.881, 13.495], [-1.349, 6.767, 13.557], [-4.076, 9.643, 13.778], [-5.844, 7.648, 13.797], [1.135, 3.946, 13.918], [-1.066, 4.359, 14.83], [1.0, 6.422, 14.858], [1.538, 1.738, 14.988], [-3.614, 7.155, 15.006], [-1.662, 9.117, 15.045], [3.731, 3.834, 15.168], [-3.297, 4.74, 16.315], [-0.705, 2.1, 16.412], [1.325, 4.142, 16.417], [-6.024, 7.48, 16.441], [-4.024, 9.456, 16.444], [-1.297, 6.734, 16.421], [-1.05, 4.452, 17.893], [1.636, 1.773, 17.873], [-3.651, 7.066, 17.888], [0.984, 6.452, 17.877], [3.658, 3.778, 17.87], [-1.665, 9.102, 17.849], [-0.695, 2.103, 19.309], [-6.019, 7.426, 19.305], [-3.377, 4.774, 19.337], [1.332, 4.089, 19.306], [-4.04, 9.454, 19.304], [-1.36, 6.78, 19.324], [3.675, 3.735, 20.775], [-1.707, 9.132, 20.747], [0.979, 6.456, 20.757], [1.684, 1.741, 20.77], [-3.726, 7.138, 20.766], [-1.025, 4.437, 20.746]]}, "structure_relaxed_in_r2scan": {"lattice_angstrom": [[4.007, 4.007, 0.0], [-8.015, 8.015, 0.0], [1.113, 2.412, 38.599]], "species": ["Pt", "Pt", "Pt", "Pt", "Pt", "Pt", "Pt", "Pt", "Pt", "Pt", "Pt", "Pt", "Zn", "Zn", "Pt", "Zn", "Pt", "Pt", "Pt", "Zn", "Se", "Se", "Se", "Se", "Zn", "Zn", "Zn", "Zn", "Se", "Se", "Se", "Se", "Zn", "Zn", "Zn", "Zn", "Se", "Se", "Se", "Se", "Zn", "Zn", "Zn", "Zn", "Se", "Se", "Se", "Se", "Zn", "Zn", "Zn", "Zn", "Se", "Se", "Se", "Se", "Zn", "Zn", "Zn", "Zn", "Se", "Se", "Se", "Se", "Zn", "Zn", "Zn", "Zn", "Se", "Se", "Se", "Se", "Zn", "Zn", "Zn", "Zn", "Se", "Se", "Se", "Se", "Zn", "Zn", "Zn", "Zn", "Se", "Se", "Se", "Se", "Pt", "Zn", "Pt", "Zn", "Pt", "Zn", "Se", "Pt", "Pt", "Pt", "Pt", "Pt", "Zn", "Pt", "Pt", "Pt", "Pt", "Pt", "Pt", "Pt", "Pt", "Pt", "Pt", "Pt", "Pt", "Pt", "Pt", "Pt", "Pt", "Pt", "Pt", "Pt", "Pt", "Pt", "Pt", "Pt", "Pt"], "cartesian_positions_angstrom": [[-2.516, 4.408, -16.511], [2.269, 3.64, -16.509], [-3.141, 9.039, -16.449], [0.218, 1.674, -16.455], [-5.108, 7.008, -16.412], [-0.495, 6.424, -16.438], [-0.142, 4.048, -15.181], [1.88, 6.036, -15.115], [-5.447, 9.336, -14.961], [-2.777, 6.692, -14.977], [-3.449, 11.303, -14.963], [-0.823, 8.723, -14.979], [2.174, 3.707, -13.902], [-2.466, 4.347, -13.812], [0.142, 1.673, -13.725], [-3.187, 8.957, -13.706], [-0.376, 6.438, -13.743], [-5.059, 6.996, -13.594], [-0.086, 4.06, -12.486], [-7.208, 7.651, -12.439], [-4.138, 5.85, -11.542], [-0.124, 6.165, -11.334], [-3.93, 9.764, -11.228], [0.034, 2.002, -11.224], [-2.249, 6.171, -10.055], [-5.909, 5.957, -9.894], [-2.078, 2.06, -9.932], [-5.896, 10.012, -9.846], [-2.041, 4.098, -8.584], [1.988, 4.048, -8.524], [-6.005, 7.989, -8.476], [-2.005, 7.996, -8.442], [-0.044, 4.025, -7.125], [-3.982, 3.988, -7.081], [-8.018, 8.031, -7.084], [-4.013, 8.018, -7.05], [-0.007, 2.028, -5.687], [0.005, 6.0, -5.67], [-4.007, 5.998, -5.661], [-4.014, 10.036, -5.663], [-6.011, 6.011, -4.25], [2.004, 2.004, -4.25], [-2.004, 2.004, -4.25], [-2.004, 6.011, -4.25], [-6.011, 8.014, -2.834], [2.004, 4.007, -2.834], [-2.004, 4.007, -2.834], [-2.004, 8.014, -2.834], [0.0, 8.014, -1.417], [-4.007, 8.014, -1.417], [4.007, 4.007, -1.417], [0.0, 4.007, -1.417], [-4.007, 6.011, 0.0], [-4.007, 10.018, 0.0], [0.0, 2.004, 0.0], [0.0, 6.011, 0.0], [-2.004, 2.004, 1.417], [-2.004, 6.011, 1.417], [-2.004, 10.018, 1.417], [2.004, 2.004, 1.417], [-2.004, 4.007, 2.834], [-2.004, 8.014, 2.834], [-6.011, 8.014, 2.834], [2.004, 4.007, 2.834], [4.007, 4.007, 4.25], [0.0, 4.007, 4.25], [0.0, 8.014, 4.25], [-4.007, 8.014, 4.25], [0.033, 1.99, 5.672], [0.011, 6.008, 5.656], [-4.039, 6.015, 5.663], [-4.026, 10.022, 5.68], [-2.016, 5.997, 7.041], [2.028, 5.964, 7.068], [-6.038, 6.053, 7.1], [-6.002, 9.996, 7.151], [-1.961, 3.983, 8.417], [-2.047, 8.012, 8.445], [1.986, 4.0, 8.548], [-6.028, 8.001, 8.62], [0.008, 7.878, 9.739], [-3.966, 8.004, 9.988], [-0.039, 4.006, 9.992], [-0.079, 0.199, 10.02], [-3.701, 5.812, 11.231], [-0.134, 6.087, 11.326], [-3.923, 10.024, 11.389], [0.0, 2.098, 11.48], [-1.763, 9.608, 12.396], [-2.056, 2.785, 12.548], [-3.328, 4.904, 13.538], [-1.342, 6.811, 13.633], [-4.055, 9.655, 13.803], [-5.869, 7.662, 13.807], [1.098, 3.984, 13.947], [-1.068, 4.392, 14.88], [0.998, 6.434, 14.885], [1.569, 1.784, 15.034], [-3.639, 7.16, 15.029], [-1.664, 9.137, 15.053], [3.728, 3.859, 15.189], [-3.319, 4.744, 16.327], [-0.711, 2.118, 16.418], [1.305, 4.154, 16.451], [-6.014, 7.482, 16.441], [-4.016, 9.478, 16.447], [-1.316, 6.745, 16.416], [-1.054, 4.454, 17.879], [1.655, 1.778, 17.862], [-3.654, 7.076, 17.86], [0.982, 6.459, 17.874], [3.654, 3.79, 17.856], [-1.667, 9.088, 17.831], [-0.685, 2.1, 19.27], [-6.013, 7.44, 19.259], [-3.37, 4.772, 19.289], [1.33, 4.099, 19.294], [-4.042, 9.473, 19.276], [-1.364, 6.773, 19.282], [3.676, 3.753, 20.723], [-1.704, 9.136, 20.668], [0.971, 6.46, 20.709], [1.675, 1.761, 20.725], [-3.725, 7.128, 20.708], [-1.03, 4.427, 20.705]]}}, {"contact_face": "(110)", "contact_strains_percent": [1.7, -4.1], "area_angstrom2": 64.2, "formula": "Pt48Se36Zn38", "electron_barrier_eV": 1.14, "hole_barrier_eV": 1.16, "interface_energy_J_per_m2": 0.7, "rough_electron_barriers_at_the_semiconductors_upper_and_lower_faces_from_the_field_in_its_middle_eV": [0.74, 1.53], "k_mesh": [4, 4, 1], "largest_force_eV_per_angstrom": 0.058, "relaxation_settled": true, "thickest_mixed_layer_angstrom": 1.3, "contact_atoms": 48, "contact_atoms_over_3.6_angstrom_from_the_semiconductors": 21, "structure_from_the_learned_potential": {"lattice_angstrom": [[8.015, 0.0, 0.0], [0.0, 8.015, 0.0], [1.973, -3.481, 37.714]], "species": ["Pt", "Pt", "Pt", "Pt", "Pt", "Pt", "Zn", "Pt", "Pt", "Pt", "Pt", "Pt", "Pt", "Pt", "Pt", "Zn", "Zn", "Zn", "Se", "Se", "Se", "Se", "Zn", "Zn", "Zn", "Zn", "Se", "Se", "Se", "Se", "Zn", "Zn", "Zn", "Zn", "Se", "Se", "Se", "Se", "Zn", "Zn", "Zn", "Zn", "Se", "Se", "Se", "Se", "Zn", "Zn", "Zn", "Zn", "Se", "Se", "Se", "Se", "Zn", "Zn", "Zn", "Zn", "Se", "Se", "Se", "Se", "Zn", "Zn", "Zn", "Zn", "Se", "Se", "Se", "Se", "Zn", "Zn", "Zn", "Zn", "Se", "Se", "Se", "Se", "Zn", "Zn", "Zn", "Zn", "Se", "Se", "Se", "Se", "Pt", "Pt", "Pt", "Pt", "Zn", "Zn", "Pt", "Pt", "Pt", "Pt", "Pt", "Pt", "Pt", "Pt", "Pt", "Pt", "Pt", "Pt", "Pt", "Pt", "Pt", "Pt", "Pt", "Pt", "Pt", "Pt", "Pt", "Pt", "Pt", "Pt", "Pt", "Pt", "Pt", "Pt", "Pt", "Pt"], "cartesian_positions_angstrom": [[0.036, 6.176, -16.222], [4.022, 6.164, -16.228], [4.035, 0.811, -16.162], [0.048, 0.821, -16.136], [4.025, 3.496, -16.077], [0.048, 3.498, -16.016], [2.065, 7.504, -14.739], [6.054, 7.537, -14.796], [6.029, 4.829, -14.717], [6.098, 2.202, -14.673], [2.059, 4.797, -14.644], [1.95, 2.078, -14.607], [0.072, 6.262, -13.596], [4.036, 6.25, -13.555], [4.08, 0.904, -13.481], [7.94, 0.767, -13.433], [4.03, 3.624, -13.332], [0.05, 3.648, -13.264], [8.007, 2.026, -11.388], [3.992, 2.084, -11.358], [0.023, 5.738, -11.252], [4.006, 5.804, -11.21], [6.018, 2.028, -9.963], [1.977, 2.017, -9.956], [6.036, 6.038, -9.948], [1.993, 6.038, -9.917], [6.018, 0.026, -8.522], [6.014, 4.01, -8.49], [2.001, 0.027, -8.506], [2.004, 3.999, -8.48], [4.015, 0.008, -7.102], [4.013, 3.995, -7.08], [8.014, 3.994, -7.077], [8.012, 0.009, -7.092], [4.008, 6.015, -5.67], [4.009, 1.997, -5.654], [-0.001, 6.014, -5.668], [-0.001, 1.998, -5.65], [6.011, 2.004, -4.25], [6.011, 6.011, -4.25], [2.004, 2.004, -4.25], [2.004, 6.011, -4.25], [6.011, 4.007, -2.834], [6.011, 8.014, -2.834], [2.004, 4.007, -2.834], [2.004, 8.014, -2.834], [0.0, 8.014, -1.417], [0.0, 4.007, -1.417], [4.007, 8.014, -1.417], [4.007, 4.007, -1.417], [0.0, 2.004, 0.0], [0.0, 6.011, 0.0], [4.007, 2.004, 0.0], [4.007, 6.011, 0.0], [2.004, 6.011, 1.417], [2.004, 2.004, 1.417], [6.011, 6.011, 1.417], [6.011, 2.004, 1.417], [2.004, 8.014, 2.834], [2.004, 4.007, 2.834], [6.011, 8.014, 2.834], [6.011, 4.007, 2.834], [4.007, 4.007, 4.25], [4.007, 8.014, 4.25], [0.0, 4.007, 4.25], [0.0, 0.0, 4.25], [4.005, 6.022, 5.673], [4.006, 1.992, 5.673], [-0.003, 6.022, 5.673], [-0.003, 1.992, 5.673], [6.009, 6.044, 7.082], [2.002, 1.967, 7.082], [6.009, 1.967, 7.084], [2.001, 6.044, 7.081], [6.01, 4.006, 8.443], [2.001, 4.006, 8.442], [6.008, 8.011, 8.586], [1.999, -0.003, 8.584], [-0.001, 4.01, 9.82], [4.006, 4.011, 9.817], [-0.003, 8.011, 10.028], [4.004, -0.003, 10.025], [8.008, 2.116, 11.339], [4.002, 5.893, 11.347], [8.011, 5.893, 11.35], [4.001, 2.117, 11.335], [1.995, 2.439, 12.829], [6.004, 5.558, 12.842], [6.001, 2.44, 12.829], [1.998, 5.557, 12.846], [1.995, 8.009, 13.345], [6.008, -0.006, 13.347], [4.003, 4.008, 14.189], [8.009, 4.01, 14.211], [4.002, 6.659, 14.443], [4.002, 1.352, 14.428], [8.007, 6.661, 14.454], [8.008, 1.355, 14.438], [6.003, 2.704, 15.766], [6.004, 5.324, 15.79], [2.0, 5.324, 15.79], [2.001, 2.703, 15.764], [6.001, 0.004, 15.889], [2.003, 0.004, 15.884], [8.009, 6.686, 17.305], [4.004, 6.685, 17.305], [8.012, 1.347, 17.273], [4.0, 1.343, 17.278], [8.008, 4.017, 17.206], [4.003, 4.015, 17.185], [6.0, 0.016, 18.749], [2.013, 0.011, 18.753], [5.986, 2.696, 18.65], [2.019, 2.693, 18.656], [5.987, 5.351, 18.695], [2.024, 5.351, 18.678], [3.995, 1.344, 20.141], [8.023, 1.349, 20.083], [4.0, 4.028, 20.153], [8.021, 4.041, 20.051], [4.005, 6.699, 20.187], [8.02, 6.716, 20.131]]}, "structure_relaxed_in_r2scan": {"lattice_angstrom": [[8.015, 0.0, 0.0], [0.0, 8.015, 0.0], [1.962, -3.469, 37.654]], "species": ["Pt", "Pt", "Pt", "Pt", "Pt", "Pt", "Zn", "Pt", "Pt", "Pt", "Pt", "Pt", "Pt", "Pt", "Pt", "Zn", "Zn", "Zn", "Se", "Se", "Se", "Se", "Zn", "Zn", "Zn", "Zn", "Se", "Se", "Se", "Se", "Zn", "Zn", "Zn", "Zn", "Se", "Se", "Se", "Se", "Zn", "Zn", "Zn", "Zn", "Se", "Se", "Se", "Se", "Zn", "Zn", "Zn", "Zn", "Se", "Se", "Se", "Se", "Zn", "Zn", "Zn", "Zn", "Se", "Se", "Se", "Se", "Zn", "Zn", "Zn", "Zn", "Se", "Se", "Se", "Se", "Zn", "Zn", "Zn", "Zn", "Se", "Se", "Se", "Se", "Zn", "Zn", "Zn", "Zn", "Se", "Se", "Se", "Se", "Pt", "Pt", "Pt", "Pt", "Zn", "Zn", "Pt", "Pt", "Pt", "Pt", "Pt", "Pt", "Pt", "Pt", "Pt", "Pt", "Pt", "Pt", "Pt", "Pt", "Pt", "Pt", "Pt", "Pt", "Pt", "Pt", "Pt", "Pt", "Pt", "Pt", "Pt", "Pt", "Pt", "Pt", "Pt", "Pt"], "cartesian_positions_angstrom": [[0.035, 6.163, -16.23], [4.034, 6.16, -16.23], [4.041, 0.805, -16.161], [0.056, 0.798, -16.11], [4.015, 3.472, -16.049], [0.052, 3.481, -16.006], [2.068, 7.476, -14.773], [6.042, 7.525, -14.774], [6.032, 4.809, -14.746], [6.107, 2.178, -14.673], [2.053, 4.773, -14.65], [1.942, 2.049, -14.613], [0.065, 6.212, -13.601], [4.028, 6.217, -13.566], [4.081, 0.911, -13.475], [7.953, 0.743, -13.4], [4.034, 3.605, -13.346], [0.062, 3.599, -13.312], [8.002, 2.057, -11.37], [3.993, 2.075, -11.348], [0.021, 5.847, -11.238], [4.003, 5.756, -11.217], [6.014, 2.045, -9.954], [1.974, 2.039, -9.957], [6.018, 6.071, -9.954], [2.01, 6.071, -9.92], [6.012, 0.041, -8.513], [6.012, 4.031, -8.5], [2.003, 0.047, -8.503], [2.003, 4.02, -8.493], [4.012, 0.018, -7.095], [4.01, 4.008, -7.09], [8.013, 4.004, -7.089], [8.012, 0.013, -7.093], [4.008, 6.022, -5.669], [4.009, 2.011, -5.654], [-0.001, 6.017, -5.668], [-0.001, 2.008, -5.654], [6.011, 2.004, -4.25], [6.011, 6.011, -4.25], [2.004, 2.004, -4.25], [2.004, 6.011, -4.25], [6.011, 4.007, -2.834], [6.011, 8.014, -2.834], [2.004, 4.007, -2.834], [2.004, 8.014, -2.834], [0.0, 8.014, -1.417], [0.0, 4.007, -1.417], [4.007, 8.014, -1.417], [4.007, 4.007, -1.417], [0.0, 2.004, 0.0], [0.0, 6.011, 0.0], [4.007, 2.004, 0.0], [4.007, 6.011, 0.0], [2.004, 6.011, 1.417], [2.004, 2.004, 1.417], [6.011, 6.011, 1.417], [6.011, 2.004, 1.417], [2.004, 8.014, 2.834], [2.004, 4.007, 2.834], [6.011, 8.014, 2.834], [6.011, 4.007, 2.834], [4.007, 4.007, 4.25], [4.007, 8.014, 4.25], [0.0, 4.007, 4.25], [0.0, 0.0, 4.25], [4.006, 6.023, 5.68], [4.006, 1.991, 5.681], [-0.001, 6.023, 5.68], [-0.001, 1.991, 5.681], [6.01, 6.047, 7.09], [2.002, 1.963, 7.091], [6.01, 1.963, 7.092], [2.002, 6.047, 7.089], [6.009, 4.006, 8.45], [2.002, 4.006, 8.449], [6.009, 8.01, 8.597], [2.002, -0.004, 8.596], [-0.001, 4.009, 9.823], [4.005, 4.01, 9.823], [-0.002, 8.006, 10.04], [4.005, -0.008, 10.04], [8.011, 2.109, 11.353], [4.004, 5.896, 11.368], [8.014, 5.896, 11.366], [4.002, 2.11, 11.352], [1.999, 2.449, 12.838], [6.012, 5.532, 12.852], [6.008, 2.451, 12.83], [2.0, 5.536, 12.855], [1.998, 8.0, 13.322], [6.008, -0.013, 13.325], [4.013, 4.008, 14.154], [8.01, 4.009, 14.169], [4.003, 6.676, 14.486], [4.002, 1.334, 14.453], [8.012, 6.678, 14.489], [8.01, 1.338, 14.462], [6.006, 2.708, 15.742], [6.006, 5.316, 15.775], [2.007, 5.319, 15.779], [2.007, 2.713, 15.735], [6.005, 0.003, 15.898], [2.002, 0.008, 15.893], [8.012, 6.685, 17.308], [4.005, 6.684, 17.316], [8.014, 1.354, 17.27], [4.002, 1.347, 17.277], [8.016, 4.022, 17.176], [4.009, 4.018, 17.157], [5.996, 0.018, 18.748], [2.009, 0.01, 18.742], [5.989, 2.698, 18.613], [2.024, 2.691, 18.61], [5.994, 5.354, 18.663], [2.027, 5.356, 18.653], [3.989, 1.347, 20.103], [8.014, 1.348, 20.052], [3.997, 4.027, 20.079], [8.03, 4.035, 20.008], [4.0, 6.702, 20.157], [8.02, 6.705, 20.104]]}}, {"contact_face": "(111)", "contact_strains_percent": [1.7, -2.1], "area_angstrom2": 80.3, "formula": "Pt71Se36Zn41", "electron_barrier_eV": 1.33, "hole_barrier_eV": 0.97, "interface_energy_J_per_m2": 0.86, "k_mesh": [6, 2, 1], "largest_force_eV_per_angstrom": 0.086, "relaxation_settled": true, "thickest_mixed_layer_angstrom": 2.1, "contact_atoms": 71, "contact_atoms_over_3.6_angstrom_from_the_semiconductors": 42, "structure_from_the_learned_potential": {"lattice_angstrom": [[4.007, 4.007, 0.0], [-12.022, 8.015, 0.0], [3.677, -2.143, 35.608]], "species": ["Pt", "Pt", "Pt", "Pt", "Pt", "Pt", "Pt", "Pt", "Pt", "Pt", "Pt", "Pt", "Zn", "Pt", "Pt", "Pt", "Pt", "Pt", "Pt", "Pt", "Pt", "Pt", "Pt", "Pt", "Se", "Zn", "Zn", "Zn", "Zn", "Zn", "Se", "Se", "Se", "Se", "Se", "Zn", "Zn", "Zn", "Zn", "Zn", "Se", "Se", "Se", "Se", "Se", "Zn", "Zn", "Zn", "Zn", "Zn", "Se", "Se", "Se", "Se", "Se", "Zn", "Zn", "Zn", "Zn", "Zn", "Se", "Se", "Se", "Se", "Se", "Zn", "Zn", "Zn", "Zn", "Zn", "Se", "Se", "Se", "Se", "Se", "Zn", "Zn", "Zn", "Zn", "Zn", "Se", "Se", "Se", "Se", "Se", "Zn", "Zn", "Zn", "Zn", "Zn", "Se", "Se", "Se", "Se", "Se", "Zn", "Zn", "Zn", "Pt", "Zn", "Pt", "Pt", "Pt", "Pt", "Pt", "Pt", "Pt", "Pt", "Pt", "Zn", "Pt", "Pt", "Pt", "Pt", "Pt", "Pt", "Pt", "Pt", "Pt", "Pt", "Pt", "Pt", "Pt", "Pt", "Pt", "Pt", "Pt", "Pt", "Pt", "Pt", "Pt", "Pt", "Pt", "Pt", "Pt", "Pt", "Pt", "Pt", "Pt", "Pt", "Pt", "Pt", "Pt", "Pt", "Pt", "Pt", "Pt", "Pt"], "cartesian_positions_angstrom": [[-7.803, 9.718, -14.54], [-0.48, 0.388, -14.504], [-1.151, 3.095, -14.464], [1.527, 2.404, -14.494], [-9.8, 7.714, -14.482], [0.844, 5.083, -14.442], [-5.118, 9.067, -14.432], [-4.474, 6.417, -14.393], [-1.808, 5.759, -14.376], [-7.133, 7.062, -14.423], [-3.816, 3.75, -14.362], [-6.479, 4.427, -14.35], [-5.538, 7.536, -12.234], [-6.259, 10.161, -12.229], [-1.605, 1.566, -12.188], [-9.004, 10.946, -12.198], [-11.014, 8.921, -12.174], [-8.28, 8.134, -12.182], [-2.938, 6.906, -12.068], [0.361, 3.549, -12.058], [-2.284, 4.232, -12.028], [-4.94, 4.939, -12.017], [-7.615, 5.526, -11.893], [-0.232, 6.206, -11.907], [-7.865, 9.754, -10.456], [-9.129, 6.157, -9.937], [1.469, 2.216, -10.037], [-1.881, 5.947, -9.957], [-2.519, 2.184, -9.961], [-6.047, 5.948, -9.932], [-5.883, 8.009, -8.547], [1.899, 4.109, -8.55], [-9.997, 8.086, -8.567], [-1.973, 7.956, -8.477], [-2.042, 4.028, -8.447], [-8.029, 11.986, -7.167], [-7.962, 8.062, -7.138], [-3.96, 7.987, -7.048], [-0.009, 3.986, -7.046], [-4.03, 4.017, -7.03], [-0.005, 1.962, -5.684], [-8.008, 6.035, -5.695], [-8.012, 10.032, -5.683], [-0.005, 5.999, -5.646], [-4.006, 6.01, -5.627], [-6.011, 10.018, -4.25], [-2.004, 6.011, -4.25], [-6.011, 6.011, -4.25], [2.004, 2.004, -4.25], [-2.004, 2.004, -4.25], [-10.018, 8.014, -2.834], [-2.004, 8.014, -2.834], [-6.011, 8.014, -2.834], [2.004, 4.007, -2.834], [-2.004, 4.007, -2.834], [-4.007, 8.014, -1.417], [0.0, 4.007, -1.417], [-4.007, 4.007, -1.417], [-8.014, 8.014, -1.417], [0.0, 0.0, -1.417], [-8.014, 6.011, 0.0], [0.0, 6.011, 0.0], [-4.007, 6.011, 0.0], [-8.014, 10.018, 0.0], [0.0, 2.004, 0.0], [-2.004, 6.011, 1.417], [2.004, 2.004, 1.417], [-2.004, 2.004, 1.417], [-6.011, 6.011, 1.417], [-6.011, 10.018, 1.417], [-2.004, 8.014, 2.834], [2.004, 4.007, 2.834], [-2.004, 4.007, 2.834], [-6.011, 8.014, 2.834], [-10.018, 8.014, 2.834], [0.0, 4.007, 4.25], [-8.014, 8.014, 4.25], [0.0, 0.0, 4.25], [-4.007, 4.007, 4.25], [-4.007, 8.014, 4.25], [-0.017, 6.005, 5.662], [-7.977, 10.03, 5.698], [0.015, 2.001, 5.637], [-4.064, 6.013, 5.675], [-8.007, 6.007, 5.663], [-1.978, 1.963, 7.03], [-2.051, 6.02, 7.046], [1.998, 2.005, 7.076], [-6.061, 5.976, 7.136], [-5.946, 10.082, 7.147], [-2.043, 3.972, 8.418], [-6.06, 8.033, 8.532], [2.006, 4.013, 8.488], [-2.024, 7.952, 8.544], [-9.904, 8.102, 8.582], [-0.063, 4.163, 9.827], [-7.996, 11.545, 9.853], [-3.955, 3.557, 9.894], [-7.903, 8.87, 9.983], [-4.083, 7.818, 9.943], [-0.3, 5.756, 11.806], [-6.348, 9.727, 11.911], [-2.966, 6.388, 11.902], [-2.292, 3.738, 11.947], [-1.664, 1.057, 11.953], [-9.038, 10.33, 11.909], [0.348, 3.03, 12.0], [-5.648, 7.072, 11.984], [-11.017, 8.399, 12.022], [-8.411, 7.572, 12.033], [-4.991, 4.424, 12.017], [-7.633, 5.092, 12.048], [-8.817, 6.191, 14.251], [-6.802, 8.178, 14.238], [-2.757, 2.165, 14.288], [1.926, 3.49, 14.284], [-0.746, 4.182, 14.287], [-9.442, 8.841, 14.262], [-1.418, 6.84, 14.266], [-3.409, 4.843, 14.288], [-7.451, 10.843, 14.282], [-4.109, 7.522, 14.31], [-0.097, 1.5, 14.331], [-6.108, 5.528, 14.314], [-1.862, 5.297, 16.568], [0.8, 4.64, 16.602], [-3.868, 3.285, 16.577], [-1.205, 2.623, 16.621], [1.456, 1.979, 16.604], [-7.895, 9.32, 16.546], [-5.222, 8.652, 16.582], [3.46, 3.965, 16.613], [-9.898, 7.316, 16.554], [-7.228, 6.658, 16.562], [-4.545, 5.972, 16.557], [-2.548, 7.979, 16.556], [-2.329, 3.773, 18.903], [0.337, 3.114, 18.895], [-0.322, 5.781, 18.909], [-1.666, 1.111, 18.935], [-11.027, 8.464, 18.881], [-8.361, 7.8, 18.825], [-5.676, 7.111, 18.838], [-9.022, 10.47, 18.892], [-6.352, 9.793, 18.836], [-7.672, 5.122, 18.831], [-5.0, 4.441, 18.814], [-2.988, 6.437, 18.823]]}, "structure_relaxed_in_r2scan": {"lattice_angstrom": [[4.007, 4.007, 0.0], [-12.022, 8.015, 0.0], [3.521, -2.011, 35.487]], "species": ["Pt", "Pt", "Pt", "Pt", "Pt", "Pt", "Pt", "Pt", "Pt", "Pt", "Pt", "Pt", "Zn", "Pt", "Pt", "Pt", "Pt", "Pt", "Pt", "Pt", "Pt", "Pt", "Pt", "Pt", "Se", "Zn", "Zn", "Zn", "Zn", "Zn", "Se", "Se", "Se", "Se", "Se", "Zn", "Zn", "Zn", "Zn", "Zn", "Se", "Se", "Se", "Se", "Se", "Zn", "Zn", "Zn", "Zn", "Zn", "Se", "Se", "Se", "Se", "Se", "Zn", "Zn", "Zn", "Zn", "Zn", "Se", "Se", "Se", "Se", "Se", "Zn", "Zn", "Zn", "Zn", "Zn", "Se", "Se", "Se", "Se", "Se", "Zn", "Zn", "Zn", "Zn", "Zn", "Se", "Se", "Se", "Se", "Se", "Zn", "Zn", "Zn", "Zn", "Zn", "Se", "Se", "Se", "Se", "Se", "Zn", "Zn", "Zn", "Pt", "Zn", "Pt", "Pt", "Pt", "Pt", "Pt", "Pt", "Pt", "Pt", "Pt", "Zn", "Pt", "Pt", "Pt", "Pt", "Pt", "Pt", "Pt", "Pt", "Pt", "Pt", "Pt", "Pt", "Pt", "Pt", "Pt", "Pt", "Pt", "Pt", "Pt", "Pt", "Pt", "Pt", "Pt", "Pt", "Pt", "Pt", "Pt", "Pt", "Pt", "Pt", "Pt", "Pt", "Pt", "Pt", "Pt", "Pt", "Pt", "Pt"], "cartesian_positions_angstrom": [[-7.798, 9.722, -14.507], [-0.477, 0.388, -14.486], [-1.133, 3.085, -14.474], [1.533, 2.411, -14.484], [-9.795, 7.721, -14.462], [0.858, 5.074, -14.418], [-5.091, 9.07, -14.403], [-4.452, 6.408, -14.364], [-1.777, 5.749, -14.378], [-7.115, 7.062, -14.402], [-3.793, 3.732, -14.358], [-6.454, 4.427, -14.322], [-5.571, 7.554, -12.224], [-6.267, 10.198, -12.233], [-1.609, 1.607, -12.21], [-9.022, 10.981, -12.195], [-11.024, 8.944, -12.214], [-8.312, 8.17, -12.184], [-2.936, 6.942, -12.102], [0.334, 3.598, -12.091], [-2.312, 4.277, -12.084], [-4.953, 4.95, -12.043], [-7.62, 5.56, -11.917], [-0.243, 6.246, -11.915], [-7.861, 9.776, -10.481], [-9.13, 6.15, -9.937], [1.413, 2.252, -10.092], [-1.906, 5.942, -9.989], [-2.529, 2.162, -9.975], [-6.046, 5.885, -9.931], [-5.887, 7.986, -8.566], [1.891, 4.099, -8.536], [-9.996, 8.085, -8.563], [-1.981, 7.934, -8.456], [-2.046, 4.021, -8.458], [-8.022, 11.981, -7.161], [-7.964, 8.054, -7.141], [-3.978, 7.984, -7.044], [-0.02, 3.983, -7.036], [-4.025, 4.012, -7.028], [-0.006, 1.957, -5.683], [-8.007, 6.033, -5.696], [-8.009, 10.024, -5.687], [-0.006, 5.999, -5.643], [-4.008, 6.004, -5.627], [-6.011, 10.018, -4.25], [-2.004, 6.011, -4.25], [-6.011, 6.011, -4.25], [2.004, 2.004, -4.25], [-2.004, 2.004, -4.25], [-10.018, 8.014, -2.834], [-2.004, 8.014, -2.834], [-6.011, 8.014, -2.834], [2.004, 4.007, -2.834], [-2.004, 4.007, -2.834], [-4.007, 8.014, -1.417], [0.0, 4.007, -1.417], [-4.007, 4.007, -1.417], [-8.014, 8.014, -1.417], [0.0, 0.0, -1.417], [-8.014, 6.011, 0.0], [0.0, 6.011, 0.0], [-4.007, 6.011, 0.0], [-8.014, 10.018, 0.0], [0.0, 2.004, 0.0], [-2.004, 6.011, 1.417], [2.004, 2.004, 1.417], [-2.004, 2.004, 1.417], [-6.011, 6.011, 1.417], [-6.011, 10.018, 1.417], [-2.004, 8.014, 2.834], [2.004, 4.007, 2.834], [-2.004, 4.007, 2.834], [-6.011, 8.014, 2.834], [-10.018, 8.014, 2.834], [0.0, 4.007, 4.25], [-8.014, 8.014, 4.25], [0.0, 0.0, 4.25], [-4.007, 4.007, 4.25], [-4.007, 8.014, 4.25], [-0.014, 6.005, 5.663], [-7.966, 10.03, 5.695], [0.027, 2.002, 5.64], [-4.056, 6.012, 5.678], [-8.004, 6.005, 5.664], [-1.972, 1.979, 7.025], [-2.044, 6.015, 7.057], [2.013, 1.998, 7.075], [-6.057, 5.964, 7.14], [-5.938, 10.083, 7.153], [-2.029, 3.969, 8.446], [-6.028, 8.02, 8.525], [2.023, 4.022, 8.463], [-2.005, 7.945, 8.55], [-9.879, 8.1, 8.586], [-0.025, 4.162, 9.85], [-8.0, 11.559, 9.867], [-3.935, 3.548, 9.96], [-7.853, 8.885, 9.968], [-4.056, 7.744, 9.989], [-0.254, 5.708, 11.845], [-6.304, 9.664, 11.94], [-2.918, 6.33, 11.941], [-2.248, 3.686, 12.034], [-1.621, 1.027, 12.02], [-8.991, 10.297, 11.926], [0.391, 2.978, 12.018], [-5.597, 7.006, 12.05], [-10.992, 8.359, 12.042], [-8.364, 7.551, 12.039], [-4.961, 4.378, 12.091], [-7.591, 5.032, 12.099], [-8.792, 6.155, 14.268], [-6.77, 8.141, 14.258], [-2.753, 2.151, 14.336], [1.949, 3.465, 14.266], [-0.727, 4.173, 14.306], [-9.416, 8.815, 14.226], [-1.404, 6.81, 14.284], [-3.401, 4.824, 14.333], [-7.423, 10.822, 14.247], [-4.072, 7.483, 14.338], [-0.094, 1.492, 14.337], [-6.088, 5.492, 14.351], [-1.88, 5.323, 16.57], [0.783, 4.655, 16.588], [-3.892, 3.309, 16.584], [-1.22, 2.65, 16.617], [1.448, 1.992, 16.535], [-7.918, 9.333, 16.492], [-5.246, 8.667, 16.556], [3.438, 3.981, 16.556], [-9.921, 7.331, 16.51], [-7.246, 6.668, 16.554], [-4.561, 5.997, 16.564], [-2.568, 7.995, 16.563], [-2.389, 3.838, 18.857], [0.281, 3.17, 18.828], [-0.377, 5.846, 18.87], [-1.726, 1.17, 18.874], [-11.094, 8.515, 18.783], [-8.426, 7.854, 18.753], [-5.745, 7.174, 18.783], [-9.076, 10.523, 18.787], [-6.419, 9.849, 18.765], [-7.745, 5.183, 18.782], [-5.065, 4.51, 18.775], [-3.049, 6.504, 18.788]]}}], "notes_on_the_results": {"notes": ["the chemical potentials given are in the middle of the range that the two crystals allow; the search could add or remove atoms at those, as if from a reservoir, and the interface energy includes what that gained; had the two crystals been their only source, with pure elements left over, the same cells would give about 1.2 J/m², or less if those elements reacted in turn", "in 2 of its 4 cells the two crystals have mixed, so the interface isn't abrupt: the barrier there is that of the mixed layer found, and not of the contact's own crystal and face, and the interface energy includes the heat of that reaction, as far as this thin cell and short search let it go", "the calculated gap is 0.2 to 0.4 eV narrower than the measured one"]}, "run_times": ["structure search with the learned potential PET-MAD, 7 runs (120 to 181 atoms): 357 to 667 s each on 16 vCPUs (AMD EPYC, Intel Xeon).", "r²SCAN relaxation in our DFT code, 4 runs (120 to 148 atoms): 127 to 186 s each on 16 vCPUs (AMD EPYC).", "r²SCAN single point in our DFT code (120 atoms): 1,717 s on 16 vCPUs (Intel Xeon).", "r²SCAN single point in our DFT code, 3 runs (122 to 148 atoms): 214 to 313 s each on 16 vCPUs (AMD EPYC, Intel Xeon)."]}